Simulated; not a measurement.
{"formula": "PtSe2", "space_group": "P-3m1", "property": "band gap", "method": {"name": "HSE06, without phonons or spin–orbit coupling, but for the values that name the coupling", "program": "dft", "known_error": "In our tests HSE06 closed several narrow gaps, of up to 0.3 eV, and an optical one of 0.75 eV. A zero can also be false where the real crystal has a lower symmetry."}, "notes": ["The calculation keeps the crystal's symmetry, so it could miss a gap that needs orbitals or charges to order, or atoms to pair."], "structure": {"cell": {"a": 3.729, "c": 5.271}, "sites": [["Pt", "1a", 0, 0, 0], ["Se", "2d", "1/3", "2/3", 0.2464]], "relaxed_in": "r²SCAN+rVV10", "starting_structure": "a measured one from the Crystallography Open Database"}, "values": {"band_gap_eV": 0.0, "band_gap_with_spin_orbit_eV": 0.0}, "measured": ["Measured on PtSe2 (1T, P-3m1): band gap 0.62 eV (film, bilayer, scanning tunneling spectroscopy)."], "ground_state": {"method": "r²SCAN+rVV10", "program": "dft", "energy_above_hull_meV_per_atom": 0, "band_gap_eV": 0.0, "band_gap_with_spin_orbit_eV": 0.0, "magnetic_order": "none"}, "notes_on_the_results": {"notes": ["The valence and conduction bands overlap, by at least 0.03 eV.", "When HSE06 is made self-consistent with spin–orbit coupling, any gap is still under 0.05 eV."]}, "run_times": {"this_property": ["HSE06 single point with band energies (3 atoms, 245 k-points, bands at 4 k-points): 29 s on 16 vCPUs (Intel Xeon).", "HSE06 single point (3 atoms, 245 k-points): 14 s on 16 vCPUs (AMD EPYC).", "HSE06+SOC single point with band energies (3 atoms, 245 k-points, bands at 2 k-points): 1.9 min on 16 vCPUs (AMD EPYC).", "Together these used 42 vCPU-minutes."]}}